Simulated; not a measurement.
{"material": "In(101) on ZrSi₂(111) (C49 structure)", "family": "metal films on silicides and a germanide", "design": {"metal": "In(101)", "substrate": "ZrSi2(111)"}, "interface": "In(101) on ZrSi₂(111) (C49 structure)", "metal_structure": "body-centred tetragonal", "model": "A clean film on a clean face, at 0 K. It is strained to a common cell with at least six of its atoms to a layer, and never to a smaller one or a multiple of that, even where the two lattices match, so it usually meets the face at many different sites. The work of adhesion is the work to part them, or twice the metal's surface energy if that is less. The contact angle follows from it by the Young–Dupré equation.", "method": "r²SCAN+rVV10 with PAW at 450 eV, in the DFT code. The learned potential PET-MAD searched for the face's reconstruction and the film's placing, and DFT relaxed the lowest that it found, with the ceramic's lower half held and the film's outer layers rigid. There is no dipole correction. Each material's crystal and surface energy, and an insulator's band edges, were calculated once beforehand, and aren't among this design's timed runs.", "check_against_measurements": {"summary": "No measurement of wetting was found for these crystals, so the values are unchecked. On insulating oxides and halides, the same method's changes were 0.73 J/m² off, against 0.84 for predicting none.", "properties": {}}, "caution": "Some of these results are doubtful; see the notes after them.", "work_of_adhesion_J_per_m2": 1.03, "work_to_part_J_per_m2": 1.16, "work_to_part_before_sides_relax_J_per_m2": 1.41, "work_to_part_by_PET_MAD_J_per_m2": 0.86, "given_back_as_sides_relax_J_per_m2": {"film": 0.16, "ceramic": 0.09}, "contact_angle_degrees": 0, "metal_surface_energy_J_per_m2": 0.52, "ceramic_surface_energy_mean_of_both_faces_J_per_m2": 1.85, "first_layer_above_highest_ceramic_atom_angstrom": 1.87, "first_layer_to_nearest_ceramic_atom": {"In–Si": {"least_angstrom": 2.74, "mean_angstrom": 2.86, "film_atoms": 12, "film_atoms_near_the_least": 12, "near_means_within_angstrom": 0.35}, "In–Zr": {"least_angstrom": 3.17, "mean_angstrom": 3.59, "film_atoms": 12, "film_atoms_near_the_least": 8, "near_means_within_angstrom": 0.35}}, "in_the_top_angstrom_of_a_cell_of_the_bare_face": "3 Si and 1 Zr", "area_angstrom2": 117.1, "film_principal_strains": [0.0303, -0.0026], "angle_as_laid_between_film_shortest_in_plane_bond_and_face_shortest_repeat_degrees": 49.1, "k_mesh": [3, 2, 1], "crystals": ["ZrSi₂ is indexed in Cmcm, with a = 3.685 Å, b = 14.809 Å, c = 3.661 Å, as DFT relaxed it. It started from the Crystallography Open Database's entry 1532424, which PET-MAD relaxed first."], "structure_relaxed_by_PET_MAD": {"cell_angstrom": [[-8.52, -5.117, 0.0], [5.851, -10.234, 0.0], [0.0, 0.0, 30.683]], "elements": ["Si", "Si", "Si", "Zr", "Zr", "Zr", "Zr", "Zr", "Zr", "Si", "Si", "Si", "Si", "Si", "Si", "Si", "Si", "Si", "Si", "Si", "Si", "Zr", "Zr", "Zr", "Zr", "Zr", "Zr", "Si", "Si", "Si", "Si", "Si", "Si", "Si", "Si", "Si", "Si", "Si", "Si", "Zr", "Zr", "Zr", "Zr", "Zr", "Zr", "Si", "Si", "Si", "Si", "Si", "Si", "Si", "Si", "Si", "Si", "Si", "Si", "Zr", "Zr", "Zr", "Zr", "Zr", "Zr", "Si", "Si", "Si", "Si", "Si", "Si", "Si", "Si", "Si", "In", "In", "In", "In", "In", "In", "In", "In", "In", "In", "In", "In", "In", "In", "In", "In", "In", "In", "In", "In", "In", "In", "In", "In", "In", "In", "In", "In", "In", "In", "In", "In", "In", "In", "In", "In", "In", "In", "In", "In", "In", "In", "In", "In", "In", "In", "In", "In"], "positions_angstrom": [[-1.067, -5.688, 5.5], [-0.177, -0.57, 5.5], [-1.956, -10.805, 5.5], [-2.354, -8.146, 5.911], [-1.464, -3.029, 5.911], [-3.244, -13.263, 5.911], [1.462, -4.892, 6.624], [-6.168, -4.892, 6.624], [0.572, -10.009, 6.624], [1.174, -2.22, 6.432], [-0.605, -12.455, 6.432], [0.284, -7.338, 6.432], [-4.032, -6.521, 7.407], [2.708, -11.639, 7.407], [3.598, -6.521, 7.407], [-4.505, -9.086, 7.355], [-3.615, -3.969, 7.355], [3.125, -9.086, 7.355], [-0.222, -3.225, 8.207], [-2.002, -13.459, 8.207], [-1.112, -8.342, 8.207], [-1.493, -5.656, 8.326], [-0.603, -0.539, 8.326], [-2.383, -10.773, 8.326], [-6.134, -7.456, 9.08], [0.607, -12.574, 9.08], [1.496, -7.456, 9.08], [1.238, -4.783, 9.236], [-6.392, -4.783, 9.236], [0.348, -9.9, 9.236], [-4.033, -9.137, 9.956], [-3.144, -4.02, 9.956], [3.597, -9.137, 9.956], [-3.597, -6.577, 9.958], [3.144, -11.694, 9.958], [-4.486, -11.694, 9.958], [-7.945, -5.814, 10.752], [-1.183, -10.943, 10.751], [-0.315, -5.82, 10.775], [-1.489, -8.263, 10.908], [-0.593, -3.138, 10.913], [-2.373, -13.36, 10.916], [2.395, -4.968, 11.661], [-5.233, -4.964, 11.666], [1.523, -10.093, 11.694], [-6.482, -7.393, 11.802], [0.301, -12.521, 11.82], [1.156, -7.403, 11.816], [-3.15, -6.686, 12.405], [-2.258, -1.584, 12.469], [-4.061, -11.76, 12.523], [-3.624, -9.168, 12.48], [-2.694, -4.04, 12.425], [4.057, -9.112, 12.422], [0.631, -3.32, 13.529], [-1.197, -13.514, 13.488], [-0.337, -8.393, 13.486], [0.263, -0.631, 13.393], [-1.534, -10.851, 13.385], [-0.656, -5.744, 13.456], [-5.196, -7.499, 14.158], [1.552, -12.704, 14.203], [2.379, -7.585, 14.201], [2.195, -4.872, 14.505], [-5.924, -4.879, 14.781], [0.841, -10.03, 14.676], [-2.299, -7.202, 15.167], [-1.554, -1.971, 14.957], [-3.559, -11.778, 14.986], [-3.525, -5.196, 14.382], [3.246, -10.166, 14.414], [-3.359, -9.356, 14.934], [-1.514, -8.498, 17.534], [-4.204, -10.215, 17.538], [-1.058, -11.42, 16.479], [2.704, -11.652, 17.322], [-7.903, -11.144, 16.475], [-4.053, -13.404, 17.116], [0.49, -13.813, 17.187], [1.708, -16.73, 17.255], [1.518, -8.818, 17.073], [-2.344, -15.862, 16.632], [-0.773, -18.547, 16.98], [4.006, -14.506, 16.55], [0.683, -8.446, 19.936], [-2.067, -10.416, 19.895], [0.832, -11.835, 19.918], [3.849, -13.68, 19.672], [-5.072, -11.975, 19.868], [-1.967, -13.626, 19.567], [0.82, -15.216, 19.886], [3.695, -16.888, 19.898], [-4.773, -15.341, 19.875], [-1.991, -16.991, 19.614], [0.793, -18.591, 19.931], [-1.931, -20.456, 19.465], [-0.32, -6.577, 22.484], [-3.16, -8.282, 22.484], [-0.278, -9.988, 22.484], [2.605, -11.694, 22.484], [-6.0, -9.988, 22.484], [-3.117, -11.694, 22.484], [-0.235, -13.4, 22.484], [2.648, -15.106, 22.484], [-5.957, -13.4, 22.484], [-3.075, -15.106, 22.484], [-0.192, -16.811, 22.484], [-3.032, -18.517, 22.484], [-1.158, -8.448, 25.183], [-3.998, -10.154, 25.183], [-1.115, -11.86, 25.183], [1.768, -13.565, 25.183], [-6.838, -11.86, 25.183], [-3.955, -13.565, 25.183], [-1.072, -15.271, 25.183], [1.81, -16.977, 25.183], [1.725, -10.154, 25.183], [-3.912, -16.977, 25.183], [-1.03, -18.683, 25.183], [4.65, -15.271, 25.183]]}, "structure_relaxed_by_DFT": {"cell_angstrom": [[-8.52, -5.117, 0.0], [5.851, -10.234, 0.0], [0.0, 0.0, 30.683]], "elements": ["Si", "Si", "Si", "Zr", "Zr", "Zr", "Zr", "Zr", "Zr", "Si", "Si", "Si", "Si", "Si", "Si", "Si", "Si", "Si", "Si", "Si", "Si", "Zr", "Zr", "Zr", "Zr", "Zr", "Zr", "Si", "Si", "Si", "Si", "Si", "Si", "Si", "Si", "Si", "Si", "Si", "Si", "Zr", "Zr", "Zr", "Zr", "Zr", "Zr", "Si", "Si", "Si", "Si", "Si", "Si", "Si", "Si", "Si", "Si", "Si", "Si", "Zr", "Zr", "Zr", "Zr", "Zr", "Zr", "Si", "Si", "Si", "Si", "Si", "Si", "Si", "Si", "Si", "In", "In", "In", "In", "In", "In", "In", "In", "In", "In", "In", "In", "In", "In", "In", "In", "In", "In", "In", "In", "In", "In", "In", "In", "In", "In", "In", "In", "In", "In", "In", "In", "In", "In", "In", "In", "In", "In", "In", "In", "In", "In", "In", "In", "In", "In", "In", "In"], "positions_angstrom": [[-1.067, -5.688, 5.5], [-0.177, -0.57, 5.5], [-1.956, -10.805, 5.5], [-2.354, -8.146, 5.911], [-1.464, -3.029, 5.911], [-3.244, -13.263, 5.911], [1.462, -4.892, 6.624], [-6.168, -4.892, 6.624], [0.572, -10.009, 6.624], [1.174, -2.22, 6.432], [-0.605, -12.455, 6.432], [0.284, -7.338, 6.432], [-4.032, -6.521, 7.407], [2.708, -11.639, 7.407], [3.598, -6.521, 7.407], [-4.505, -9.086, 7.355], [-3.615, -3.969, 7.355], [3.125, -9.086, 7.355], [-0.222, -3.225, 8.207], [-2.002, -13.459, 8.207], [-1.112, -8.342, 8.207], [-1.493, -5.656, 8.326], [-0.603, -0.539, 8.326], [-2.383, -10.773, 8.326], [-6.134, -7.456, 9.08], [0.607, -12.574, 9.08], [1.496, -7.456, 9.08], [1.238, -4.783, 9.236], [-6.392, -4.783, 9.236], [0.348, -9.9, 9.236], [-4.033, -9.137, 9.956], [-3.144, -4.02, 9.956], [3.597, -9.137, 9.956], [-3.597, -6.577, 9.958], [3.144, -11.694, 9.958], [-4.486, -11.694, 9.958], [-7.916, -5.814, 10.753], [-1.17, -10.933, 10.766], [-0.289, -5.817, 10.776], [-1.475, -8.264, 10.9], [-0.57, -3.141, 10.901], [-2.359, -13.37, 10.913], [2.387, -4.963, 11.671], [-5.231, -4.957, 11.688], [1.525, -10.084, 11.718], [-6.496, -7.39, 11.81], [0.288, -12.504, 11.822], [1.144, -7.389, 11.829], [-3.137, -6.697, 12.418], [-2.216, -1.577, 12.479], [-4.052, -11.767, 12.509], [-3.621, -9.181, 12.469], [-2.68, -4.043, 12.406], [4.068, -9.129, 12.422], [0.66, -3.31, 13.547], [-1.181, -13.48, 13.493], [-0.331, -8.372, 13.487], [0.299, -0.625, 13.399], [-1.526, -10.827, 13.424], [-0.646, -5.735, 13.462], [-5.177, -7.48, 14.142], [1.584, -12.692, 14.18], [2.388, -7.59, 14.191], [2.263, -4.864, 14.523], [-5.892, -4.858, 14.732], [0.835, -10.011, 14.703], [-2.343, -7.232, 15.138], [-1.505, -1.991, 14.936], [-3.618, -11.763, 14.967], [-3.489, -5.169, 14.387], [3.252, -10.173, 14.439], [-3.415, -9.356, 14.951], [-1.546, -8.463, 17.581], [-4.08, -10.343, 17.604], [-1.039, -11.416, 16.532], [2.605, -11.498, 17.259], [-8.012, -11.021, 16.407], [-4.037, -13.628, 16.934], [0.561, -13.853, 17.155], [1.739, -16.741, 17.286], [1.44, -8.656, 17.065], [-2.169, -16.03, 16.635], [-0.618, -18.658, 17.045], [3.878, -14.349, 16.649], [0.667, -8.514, 19.967], [-1.923, -10.604, 19.872], [0.896, -11.965, 19.886], [3.902, -13.657, 19.75], [-5.035, -12.14, 19.803], [-2.051, -13.754, 19.642], [0.821, -15.19, 19.915], [3.707, -16.839, 19.93], [-4.788, -15.414, 19.879], [-1.968, -17.008, 19.656], [0.857, -18.541, 19.926], [-1.839, -20.513, 19.503], [-0.336, -6.557, 22.507], [-3.176, -8.263, 22.507], [-0.293, -9.968, 22.507], [2.589, -11.674, 22.507], [-6.016, -9.968, 22.507], [-3.133, -11.674, 22.507], [-0.25, -13.38, 22.507], [2.632, -15.086, 22.507], [-5.973, -13.38, 22.507], [-3.09, -15.086, 22.507], [-0.208, -16.792, 22.507], [-3.048, -18.497, 22.507], [-1.174, -8.428, 25.206], [-4.014, -10.134, 25.206], [-1.131, -11.84, 25.206], [1.752, -13.546, 25.206], [-6.854, -11.84, 25.206], [-3.971, -13.546, 25.206], [-1.088, -15.252, 25.206], [1.794, -16.957, 25.206], [1.709, -10.134, 25.206], [-3.928, -16.957, 25.206], [-1.045, -18.663, 25.206], [4.634, -15.252, 25.206]]}, "work_of_adhesion_is_capped": "The calculated work to part is larger than the metal's own work of cohesion, so the work of adhesion is the latter. The work to part is the interface's, and a margin of under about 0.1 J/m² doesn't settle which would break first.", "notes_on_the_results": {"warnings": ["The first layer's atoms have moved sideways against one another by 1.1 Å in rms, so that layer has turned or rearranged under the rest of the film, and the results are for that structure. In PET-MAD this placing takes 0.86 J/m² to part, against a median of 0.78 for all 16.", "The ceramic's top, from which the height is taken, is at its highest Si, and 0.22 Å above the bare face's. Of the atoms in its outer 1 Å, 2 of 9 Si have risen by 0.22 to 0.49 Å and 1 of 9 Si has sunk by 0.19 Å. The rest have kept their heights within 0.1 Å."]}, "run_times": ["search of a film's placings with PET-MAD (120 atoms): 110 s on 16 vCPUs (AMD EPYC).", "r²SCAN+rVV10 relaxation of a slab, 5 runs (48 to 120 atoms): 44 to 920 s each on 16 vCPUs (AMD EPYC)."]}